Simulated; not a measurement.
{"formula": "Na2CdMnBr6", "space_group": "R3", "property": "refractive index and optical absorption", "method": {"name": "r²SCAN+U+rVV10 by independent particles, moved to HSE06's gap, without excitons, local fields, phonons or spin–orbit coupling", "program": "dft", "known_error": "We have no test on magnets, and in our tests on 54 other crystals with direct gaps over 1.2 eV, it missed the refractive index measured below the gap by 3% on average."}, "notes": ["In a magnet one shift for all transitions is crude, and those within an ion's own shell, which colour many such crystals, are missing.", "The onsets share the error of HSE06's gap. We have no test on such magnets, and in our tests on 44 magnetic insulators of 3d metals HSE06 missed the measured gap by 0.7 eV on average.", "The remaining notes are on the crystal's structure and ground state.", "In our tests on five chlorides and bromides, the gap in r²SCAN with a U was up to 1.5 eV too narrow.", "r²SCAN+U+rVV10 can choose the wrong magnetic order, or give one to a crystal that really has none."], "caution": "Some of these results are doubtful; see the notes after them.", "values": {"refractive_index_at_long_wavelengths": 1.89, "electronic_permittivity": 3.58, "refractive_index_at_589_nm": 1.95, "refractive_index_at_589_nm_by_polarisation": {"across c": 1.94, "along c": 1.95}, "birefringence_at_long_wavelengths": 0.003, "birefringence_at_589_nm": 0.006, "abbe_number": 22, "onset_of_direct_absorption_at_1_per_μm_eV": 4.03, "onset_above_band_gap_eV": 0.54, "onset_of_direct_absorption_at_10_per_μm_eV": 4.35, "direct_absorption_at_589_nm_per_μm": 0, "efficiency_of_an_ideal_solar_cell_0.5_μm_thick_by_direct_absorption_percent": 0.1}, "structure": {"cell": {"a": 7.105, "c": 18.82}, "sites": [["Na", "3a", 0, 0, 0], ["Na", "3a", 0, 0, 0.4979], ["Cd", "3a", 0, 0, 0.198], ["Mn", "3a", 0, 0, 0.6967], ["Br", "9b", 0.0397, 0.3368, 0.7713], ["Br", "9b", 0.0442, 0.695, 0.2734]], "relaxed_in": "r²SCAN+U+rVV10 (U = 1.7 eV on Mn)", "starting_structure": "a calculated one from the Alexandria database"}, "ground_state": {"method": "r²SCAN+U+rVV10", "program": "dft", "energy_above_hull_meV_per_atom": 41, "magnetic_order": "antiferromagnetic"}, "notes_on_the_results": {"notes": ["Every transition is moved up by 0.58 eV, which makes the least direct gap 3.49 eV, as in HSE06. That is also its band gap.", "The transition across r²SCAN+U+rVV10's least direct gap is forbidden or nearly so: its Kane energy 2|p|²/m is under 0.01 eV. The first transition at that point whose mean Kane energy is 1 eV or more lies 0.52 eV higher.", "Direct absorption that is under 1 per μm, but can still matter in a thick piece, begins at the least direct gap of 3.49 eV.", "Some polarisation reaches 1 per μm at 4.00 eV, and at 4.11 eV all of them do, a spread of 0.11 eV. By axis, it is first reached at 4.10 eV across c and 4.00 eV along c.", "Up to 10 eV, the mean ε₂, smoothed by 0.1 eV, has peaks of 2.0 at 5.1 eV and 4.3 at 8.3 eV.", "The order of its spins splits polarisations that the given structure makes alike, so the spread of the onsets is unsure, and the birefringence may owe something to that order."]}, "run_times": {"this_property": ["HSE06 single point with band energies (20 atoms, 18 k-points, bands at 7 k-points, spin-polarised): 2.3 min on 32 vCPUs (Intel Xeon).", "r²SCAN+U+rVV10 single point with independent-particle optics (20 atoms, 100 k-points, 203 bands, k·p interpolation between the k-points, spin-polarised): 6.6 min on 16 vCPUs (Intel Xeon).", "r²SCAN+U+rVV10 single point with independent-particle optics (20 atoms, 100 k-points, 1 k-point for the optics, 52 empty bands, spin-polarised): 3.2 min on 16 vCPUs (Intel Xeon).", "Together these used 3.8 vCPU-hours."]}}